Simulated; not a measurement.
{"formula": "Mg8Ni2In3", "space_group": "Cmmm", "property": "plasma frequency and Fermi velocity", "method": {"name": "r²SCAN", "program": "The DFT code and BoltzTraP2 26.3.1", "known_error": "In our tests on 28 metals, its plasma frequencies missed the measured ones by 13% in the median and were mostly too high, most of all in the magnets Fe and FeSn, at 1.7 and 2.6 times the measured."}, "notes": ["BoltzTraP2 interpolated the bands from 2398 irreducible k-points. The sums over the Fermi surface are at 300 K, without spin–orbit coupling. The plasma frequency is Drude's, unscreened. All electrons are taken to have one mean free path λ, which isn't calculated. Correlations that make electrons heavier are left out."], "structure": {"cell": {"a": 8.363, "b": 14.03, "c": 4.681}, "sites": [["Mg", "4i", 0, 0.1821, 0], ["Mg", "4i", 0, 0.377, 0], ["Mg", "8q", 0.2162, 0.1447, 0.5], ["Ni", "4j", 0, 0.2842, 0.5], ["In", "2c", 0.5, 0, 0.5], ["In", "4g", 0.1887, 0, 0]], "relaxed_in": "r²SCAN", "starting_structure": "a calculated one from the Alexandria database"}, "values": {"plasma_frequency_eV": 4.93, "rms_fermi_velocity_1e5_m_per_s": 7.25, "resistivity_times_mean_free_path_1e-16_ohm_m2": 15.5, "lowest_plasma_frequency_eV": 3.6, "highest_plasma_frequency_eV": 5.65, "resistivity_times_mean_free_path_along_best_axis_1e-16_ohm_m2": 12.4, "resistivity_times_mean_free_path_along_worst_axis_1e-16_ohm_m2": 27.2}, "ground_state": {"method": "r²SCAN", "program": "dft", "energy_above_hull_meV_per_atom": 109, "magnetic_order": "none"}, "notes_on_the_results": {"notes": ["The plasma frequency is 5.65 eV along a, 5.30 along c and 3.60 along b, with a root mean square of 4.93. On their own k-mesh, these sums have 0.37 states per eV and atom at the Fermi level.", "The resistivity times λ is 12.4 × 10⁻¹⁶ Ω m² along a, 13.1 along c and 27.2 along b, with a harmonic mean of 15.5."]}, "run_times": {"this_property": ["r²SCAN single point with band energies, 10 runs (13 atoms, 180 k-points): from 10 s (bands at 60 k-points) to 86 s (bands at 1,199 k-points) on 16 vCPUs, summing to 5.1 min.", "BoltzTraP2, band interpolation and Boltzmann transport, 5 runs (13 atoms, 8 bands): from 6 s (60 irreducible k-points) to 34 s (2,398 irreducible k-points) on 4 vCPUs (Intel Xeon), summing to 68 s.", "Together these used 86 vCPU-minutes."]}}